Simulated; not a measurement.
{"formula": "Ta6Cr3Fe3C2", "space_group": "Imm2", "property": "magnetic ground state among collinear orders", "method": {"name": "r²SCAN", "program": "dft", "known_error": "On metals of V to Ni other than oxides and halides in our tests, it told rightly whether a magnet has a net moment or is an antiferromagnet in 82 of 96, made strong magnets' net moments 14% too large on average, and gave moments to 13 of 22 that have no magnetic order. Its competing phases and elements may have used any of our builds. Put on one zero, their energies agreed within 0.13 meV per atom in nine of ten, but about one magnetic run in fifty ended in another state."}, "notes": ["The moments are spins alone, and a site's is that within a sphere whose radius is about 0.4 of its atom's shortest bond.", "A label such as Ta1 counts that element's sites, in the structure's order.", "The values with spin–orbit coupling rest on a further run, with no atom moved and the spins started along c. All the others leave it out.", "The polarisation is averaged over about 0.1 eV.", "Moments that are too large can reverse the polarisation's sign, as they do in iron.", "r²SCAN puts the magnetic metals Cr, Fe and Co too low in energy beside many of their compounds, so one that has been made can seem unstable, most of all where that element is among its competing phases.", "In our tests r²SCAN made most magnetic metals' net moments too large, a few by over half. A weak moment can be several times too large, and even a large one may not be real."], "caution": "Some of these results are doubtful; see the notes after them.", "values": {"magnetic_order": "ferromagnetic", "kind_of_order_is_decided_in_this_method": true, "net_moment_μB_per_formula_unit": 6.09, "magnetisation_T": 0.38, "site_moments_μB": {"Ta1": -0.07, "Ta2": -0.03, "Ta3": -0.04, "Ta4": -0.04, "Ta5": -0.05, "Ta6": -0.05, "Cr1": 0.28, "Cr2": -0.19, "Cr3": 0.22, "Fe1": 2.4, "Fe2": 2.29, "Fe3": 2.36}, "spin_polarisation_at_fermi_level_percent": 76, "with_spin_orbit": {"sizes_of_spin_moments_μB": {"Cr": 0.19, "Fe": 2.35}, "net_spin_moment_μB_per_formula_unit": 6.11}, "without_it_on_the_same_k_points": {"sizes_of_spin_moments_μB": {"Cr": 0.2, "Fe": 2.35}, "net_spin_moment_μB_per_formula_unit": 6.07}, "list_of_orders": [{"order": "parallel spins", "energy_meV_per_magnetic_atom": 0}, {"order": "spins opposed in none of the Cr1–Cr2 pairs at 2.42 Å and all of the Cr1–Fe2 pairs at 2.44 Å (0.2 to 0.6 μB on only half of the Cr)", "energy_meV_per_magnetic_atom": 28}, {"order": "spins opposed in all of the Cr2–Cr3 pairs at 2.43 Å, all of the Cr3–Fe2 pairs at 2.43 Å and all of the Cr3–Fe3 pairs at 2.44 Å (0.2 to 0.6 μB on only 2/3 of the Cr)", "energy_meV_per_magnetic_atom": 49}, {"order": "spins opposed in all of the Cr1–Cr2 pairs at 2.42 Å, all of the Cr2–Cr3 pairs at 2.43 Å, all of the Cr3–Fe2 pairs at 2.43 Å, all of the Cr3–Fe3 pairs at 2.44 Å and none of the Cr1–Fe2 pairs at 2.44 Å (0.3 to 0.9 μB on Cr)", "energy_meV_per_magnetic_atom": 53}]}, "structure": {"cell": {"a": 8.064, "b": 8.095, "c": 11.437}, "sites": [["Ta", "2a", 0, 0, 0], ["Ta", "2a", 0, 0, 0.3875], ["Ta", "2b", 0, 0.5, 0.1362], ["Ta", "2b", 0, 0.5, 0.7517], ["Ta", "8e", 0.1934, 0.1935, 0.1946], ["Ta", "8e", 0.1914, 0.3077, 0.9438], ["Cr", "4c", 0.2464, 0, 0.8204], ["Cr", "4d", 0, 0.1558, 0.7701], ["Cr", "4d", 0, 0.2527, 0.5689], ["Fe", "4c", 0.159, 0, 0.6132], ["Fe", "4c", 0.3411, 0, 0.0233], ["Fe", "4d", 0, 0.3429, 0.3652], ["C", "4c", 0.2499, 0, 0.3192], ["C", "4d", 0, 0.2505, 0.0692]], "relaxed_in": "r²SCAN", "starting_structure": "a calculated one from the Materials Project"}, "ground_state": {"method": "r²SCAN", "program": "dft", "energy_above_hull_meV_per_atom": 81}, "notes_on_the_results": {"notes": ["By their coarse meshes of k-points, the list's energies can be several meV off.", "This is the lowest state found from 56 collinear starts. The list's distances and energies, per Fe, are from rougher runs with fewer k-points, on the structure relaxed from parallel spins. With the two compared states relaxed and with the full k-points, the best other state (spins opposed in half of the Cr1–Cr2 pairs at 2.42 Å, all of Cr2–Cr3 at 2.43 Å, all of Cr3–Fe2 at 2.43 Å, all of Cr3–Fe3 at 2.44 Å and all of Cr1–Fe2 at 2.44 Å) lies 23 meV per Fe higher. The list leaves out further states, from +68 up."]}}